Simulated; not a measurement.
{"formula": "Ta2RhS6", "space_group": "C2/m", "property": "orbital make-up of the electronic states", "method": {"name": "r²SCAN+rVV10, with Löwdin's projections of the states", "program": "our DFT code", "known_error": "In our tests on 61 crystals, our DFT code and VASP agreed within 0.05 eV on a centre and 1 point on a share nine times in ten, but another choice of orbitals often changes a share by 10 to 60% of itself, and typically moves a centre by 0.1 eV, or by 0.3 for an early metal's d and 0.7 for a metal's p."}, "notes": ["Our DFT code projects the states on free atoms' orbitals, made orthogonal by Löwdin's method, and our own script averages over energy, so counts and shares are approximate.", "A shell's centre is the mean energy of the middle 80% of its filled states, over all its element's atoms, and its marks are the means around their 10% and 90% points. Its count includes its share of the bonds, so a formally empty shell has one too.", "Energies are from the Fermi level, and states are counted down to −12 eV, or −17 for Ta 5d and S 3p. A shell may have gaps between its marks, so its centre is a mean and needn't be a level. Weight in a distant band can pull a mark far out, and the centre too.", "Densities of states are of both spins, and are converged to about 5%, except beside narrow peaks and in dips. Those at the Fermi level are averaged over about 0.1 eV, so beside a steep edge they take in its tail.", "The rest of the states lies in shells that aren't named, such as most elements' outer s, or in no orbital, as between the atoms. Most metals' empty p shells aren't projected on, so their neighbours' counts and shares take in part of that weight.", "These states are calculated without spin–orbit coupling, which would split Ta 5d."], "values": {"filled_shells": {"Rh 4d": {"electrons_per_atom": 8.0, "centre_eV": -2.19, "lower_mark_eV": -4.9, "upper_mark_eV": -0.5}, "Ta 5d": {"electrons_per_atom": 3.7, "centre_eV": null, "lower_mark_eV": null, "upper_mark_eV": -0.9}, "S 3p": {"electrons_per_atom": 4.4, "centre_eV": -3.1, "lower_mark_eV": -5.5, "upper_mark_eV": -0.8}}, "states_at_the_fermi_level_per_eV_per_atom": 0.22, "mean_states_per_eV_per_atom_in_ranges_from_the_fermi_level": {"−1.5 to 0 eV": 0.81, "−0.3 to 0 eV": 0.33, "0 to 0.3 eV": 0.18, "0 to 1.5 eV": 0.17}, "shares_at_the_fermi_level_percent": {"S 3p": 47, "Rh 4d": 32, "Ta 5d": 15, "the rest": 6}, "states_at_the_fermi_level_per_eV_per_atom_of_its_element": {"Rh 4d": 0.63, "Ta 5d": 0.15, "S 3p": 0.15}}, "structure": {"cell": {"a": 12.036, "b": 3.21, "c": 9.996, "beta": 116.43}, "sites": [["Rh", "2a", 0, 0, 0], ["Ta", "4i", 0.3167, 0, 0.7078], ["S", "4i", 0.0103, 0, 0.2372], ["S", "4i", 0.2147, 0, 0.125], ["S", "4i", 0.3397, 0, 0.4603]], "relaxed_in": "r²SCAN+rVV10", "starting_structure": "a calculated one from the Alexandria database"}, "ground_state": {"method": "r²SCAN+rVV10", "program": "our DFT code", "energy_above_hull_meV_per_atom": 63, "magnetic_order": "none"}, "notes_on_the_results": {"notes": ["Part of Ta 5d lies far down, among the s bands, which pull its lower mark down to −10.7 eV, and can pull its centre too, which comes out at −3.81 eV, so neither is given as a value.", "Within 1.5 eV of the Fermi level the density of states, per eV and atom and averaged over about 0.1 eV, is highest (1.21) at −0.65 eV. Within 1.5 eV of the Fermi level it is lowest (0.076) at +0.65 eV."]}, "run_times": {"this_property": ["Our DFT code, r²SCAN+rVV10 single point with density of states (9 atoms, 12×12×12 k-mesh, 22×22×22 k-mesh for the density of states): 1.9 min on 16 vCPUs (AMD EPYC)."]}}